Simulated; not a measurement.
{"title": "Cd dissolved in Mo₂C", "series": ["Cd in conducting carbides, between the sites", "Cd in conducting carbides, on a metal's site", "Cd in conducting carbides, on a non-metal's site", "Guests in Mo₂C, between the sites", "Guests in Mo₂C, on the C site", "Guests in Mo₂C, on the Mo site"], "method": "Plane-wave PAW DFT in our DFT code, in a neutral periodic cell of the ideal crystal, of fixed size, at 0 K, with no zero-point energy or spin–orbit coupling. The learned potential PET-OMat-S 1.0 proposed starting structures, and gives none of the values. r²SCAN relaxed them with quicker settings: a 2×2×2 k-mesh, a smearing of 0.2 eV, coarser grids, larger cores for a host's late metals, and plane waves that fade out around 390 eV. r²SCAN's energies are single points at those structures, on a 6×6×5 mesh (interpolated from a coarser one) with that cutoff at 450 eV and a search for lower electronic and magnetic states, and are extrapolated from a smearing of 0.1 eV to none. PBEsol, RPBE and optB86b-vdW gave single points on the coarse mesh, with spin only where r²SCAN has moments and with those structures stretched to each one's own lattice, and take r²SCAN's correction for the mesh.", "definitions": "A solution energy is that of putting one guest atom in the crystal, and is positive where that costs energy. The guest comes from hexagonal close-packed Cd. A removed host atom goes to a reservoir at either of two limits. Each is where the host meets that pure element (body-centred cubic Mo; diamond) or, if that comes first, where the other element's vacancies cost nothing. Each method has its own limits, which are named as in r²SCAN. These are outer bounds, which ignore antisites, the host's other compounds and any that the guest would form. A relaxation volume is by how much the defect would swell the crystal at a fixed shape (which the bulk modulus also assumes), from the cell's pressure. The strain energy is roughly what that swelling would take off the solution energy, and hasn't been taken off. A route's highest saddle includes the making of any vacancy, and so is its activation energy in equilibrium, along its easiest direction. Routes and sites that aren't listed aren't compared, and may be lower.", "known_errors": "These solution energies haven't been checked against measurements. Interstitials' barriers in compounds haven't been checked against measurements. In compounds, activation energies were on average 51% off the measured ones, and 9 of 10 were too high. That misses our mark for the values. In tests, a final mesh 1.6 times as dense moved 9 solution energies by 0.03 eV on average (0.9% of their size, and 0.06 eV at most). Cells of twice the size moved 15 solution energies by 0.05 eV on average (1.4% of their size, and 0.19 eV at most). VASP in our DFT code's place moved 9 solution energies by 0.01 eV on average (0.3% of their size, and 0.03 eV at most).", "host": {"name": "Mo₂C", "structure": "anti-α-PbO₂ type", "space_group": "Pbcn (60)", "r²SCAN lattice constants, Å": [4.725, 6.052, 5.209], "r²SCAN bulk modulus, GPa": 308, "supercell": "144 sites, at least 12.05 Å from their images", "formation energy, eV per atom": {"r²SCAN": -0.17, "PBEsol": -0.2, "RPBE": -0.18, "optB86b-vdW": -0.19}, "r²SCAN mean Bader charges, e": {"Mo": 0.8, "C": -1.61}, "r²SCAN chemical potentials, in eV from the pure elements'": {"Mo-rich": {"Mo": 0.0, "C": -0.51}, "C-rich": {"Mo": -0.25, "C": 0.0}}}, "sites": {"on the Mo site": {"solution energy, eV": {"against pure Mo": {"r²SCAN": 2.72, "PBEsol": 2.89, "RPBE": 2.9, "optB86b-vdW": 2.83}, "Mo-rich": {"r²SCAN": 2.72, "PBEsol": 2.89, "RPBE": 2.9, "optB86b-vdW": 2.83}, "C-rich": {"r²SCAN": 2.47, "PBEsol": 2.59, "RPBE": 2.62, "optB86b-vdW": 2.55}}, "agreement": "r²SCAN, PBEsol, RPBE and optB86b-vdW put its value against pure Mo from 2.72 to 2.90 eV, a spread of 7% of r²SCAN's value.", "in r²SCAN": {"guest's nearest atoms' distances, Å": {"C": [2.26, 2.28, 2.29], "Mo": [2.83, 2.85, 2.9]}, "guest's Bader charge, e": 0.44, "guest's Bader volume, Å³": 14.5, "guest's moment, μB": 0.0, "relaxation volume, Å³": 4.4, "those distances in the perfect crystal, Å": {"C": [2.1, 2.1, 2.13]}, "guest's distance from the site, Å": 0.19, "largest move of a host atom, Å": 0.16, "strain energy of the fixed cell, eV": 0.01, "atoms around the guest (x y z from it, Å)": "C 1.08 -1.72 -1.00; C -1.44 -0.08 1.76; C -1.45 1.48 -0.97; Mo 2.26 1.49 0.83; Mo 2.17 -0.10 -1.85; Mo 2.25 -1.67 0.74; Mo -0.19 1.39 2.59; Mo -0.25 2.98 -0.05; Mo -0.21 1.44 -2.66; Mo -2.58 1.43 0.81; Mo -0.26 -1.65 2.60; Mo -0.18 -3.11 -0.06; Mo -2.54 -1.60 0.83; Mo -0.17 -1.65 -2.67; Mo -2.63 0.01 -1.84"}}, "on the C site": {"solution energy, eV": {"against pure C": {"r²SCAN": 7.85, "PBEsol": 7.98, "RPBE": 7.91, "optB86b-vdW": 7.75}, "Mo-rich": {"r²SCAN": 7.34, "PBEsol": 7.37, "RPBE": 7.36, "optB86b-vdW": 7.19}, "C-rich": {"r²SCAN": 7.85, "PBEsol": 7.98, "RPBE": 7.91, "optB86b-vdW": 7.75}}, "agreement": "r²SCAN, PBEsol, RPBE and optB86b-vdW put its value against pure C from 7.75 to 7.98 eV, a spread of 3% of r²SCAN's value.", "in r²SCAN": {"guest's nearest atoms' distances, Å": {"Mo": [2.46, 2.48, 2.62, 2.66, 2.69, 3.04, 3.06, 3.07], "C": [2.75, 2.9, 3.08]}, "guest's Bader charge, e": -0.26, "guest's Bader volume, Å³": 16.2, "guest's moment, μB": 0.0, "relaxation volume, Å³": 16.2, "those distances in the perfect crystal, Å": {"Mo": [2.1, 2.1, 2.1, 2.1, 2.13, 2.13]}, "guest's distance from the site, Å": 1.05, "largest move of a host atom, Å": 1.35, "strain energy of the fixed cell, eV": 0.14, "atoms around the guest (x y z from it, Å)": "Mo -1.04 1.48 1.66; Mo -0.37 -0.83 -2.31; Mo -0.32 -2.49 0.75; Mo 2.19 0.80 -1.28; Mo 2.07 -0.65 1.58; C 0.81 0.83 2.49; C -1.65 2.38 -0.22; Mo -2.72 0.80 -1.10; Mo -0.41 2.33 -1.94; Mo 1.90 -2.15 -1.09; C 0.80 0.83 -2.86; Mo -2.80 -0.69 1.56; Mo 1.91 2.30 1.47; Mo -0.36 -0.73 3.27"}}, "added, as an interstitial": {"solution energy, eV": {"r²SCAN": 7.62, "PBEsol": 7.56, "RPBE": 7.67, "optB86b-vdW": 7.4}, "agreement": "r²SCAN, PBEsol, RPBE and optB86b-vdW put it from 7.40 to 7.67 eV, a spread of 4% of r²SCAN's value.", "in r²SCAN": {"form": "The guest lies off the sites, 2.06 Å from the nearest.", "guest's nearest atoms' distances, Å": {"C": [2.41, 2.41, 2.89, 2.97, 2.99], "Mo": [2.47, 2.48, 2.51, 2.51, 2.51, 2.51]}, "guest's Bader charge, e": -0.03, "guest's Bader volume, Å³": 14.0, "guest's moment, μB": 0.0, "relaxation volume, Å³": 20.5, "atoms around the guest (x y z from it, Å)": "C -2.40 0.11 -0.03; C 2.41 0.11 0.00; Mo 1.45 0.00 2.00; Mo -1.44 0.01 -2.02; Mo -1.47 -1.73 1.06; Mo -1.40 1.88 0.88; Mo 1.47 -1.72 -1.08; Mo 1.40 1.87 -0.91; C 0.00 -2.89 -0.01; C -0.02 -1.42 2.61; C 0.03 -1.42 -2.63; C 0.00 3.19 -0.01", "strain energy of the fixed cell, eV": 0.22}}}, "compared": {"Mo-rich": {"lowest of these sites": {"r²SCAN": "Mo site", "PBEsol": "Mo site", "RPBE": "Mo site", "optB86b-vdW": "Mo site"}, "each route's highest saddle over the guest on its lowest site, eV": {"as an interstitial": {"r²SCAN": 5.45, "PBEsol": 5.28, "RPBE": 5.32, "optB86b-vdW": 5.13}, "by Mo vacancies": {"r²SCAN": 5.05, "PBEsol": 5.51, "RPBE": 4.96, "optB86b-vdW": 5.24}}, "lowest of these routes": {"r²SCAN": "by Mo vacancies", "PBEsol": "as an interstitial", "RPBE": "by Mo vacancies", "optB86b-vdW": "as an interstitial"}}, "C-rich": {"lowest of these sites": {"r²SCAN": "Mo site", "PBEsol": "Mo site", "RPBE": "Mo site", "optB86b-vdW": "Mo site"}, "each route's highest saddle over the guest on its lowest site, eV": {"as an interstitial": {"r²SCAN": 5.7, "PBEsol": 5.58, "RPBE": 5.59, "optB86b-vdW": 5.41}, "by Mo vacancies": {"r²SCAN": 4.79, "PBEsol": 5.21, "RPBE": 4.69, "optB86b-vdW": 4.96}}, "lowest of these routes": {"r²SCAN": "by Mo vacancies", "PBEsol": "by Mo vacancies", "RPBE": "by Mo vacancies", "optB86b-vdW": "by Mo vacancies"}}}, "run_times": ["r²SCAN relaxation of the perfect supercell, in our DFT code (144 atoms): 133 s on 16 vCPUs (AMD EPYC).", "r²SCAN single points at the full cutoff, on the fine mesh with a search for lower electronic states, and on the coarse mesh, in our DFT code (144 atoms): 696 s on 32 vCPUs (AMD EPYC).", "single points in PBEsol, RPBE, optB86b-vdW, in our DFT code (144 atoms): 395 s on 8 vCPUs (AMD EPYC).", "relaxations of a reference crystal or molecule in each functional, in our DFT code, 8 runs (1 to 12 atoms): 5 to 66 s each on 8 vCPUs (AMD EPYC, Intel Xeon, Intel Xeon 6975P-C, Intel Xeon Platinum 8488C).", "a search for single sites' forms with the learned potential PET-OMat-S 1.0, which only proposes structures, 2 runs (144 atoms): 51 to 102 s each on 4 vCPUs (Intel Xeon).", "r²SCAN relaxations of one site, in our DFT code, 2 runs (144 atoms): 166 to 412 s each on 8 vCPUs (AMD EPYC 9755).", "r²SCAN single points at the full cutoff, on the fine mesh with a search for lower electronic states, and on the coarse mesh, in our DFT code, 7 runs (144 to 145 atoms): 40 to 52 s each on one H100.", "single points in PBEsol, RPBE, optB86b-vdW, in our DFT code, 3 runs (144 to 145 atoms): 12 to 36 s each on one H100.", "a search for forms and paths with the learned potential PET-OMat-S 1.0, which only proposes structures (145 atoms): 1,432 s on 8 vCPUs (AMD EPYC).", "a stretch of the search for the lowest path, which is many r²SCAN relaxations and elastic bands, in our DFT code (145 atoms): 335 s on one H100."]}